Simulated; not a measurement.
{"formula": "CsBiHgTe3", "space_group": "Cmcm", "property": "refractive index and optical absorption", "method": {"name": "r²SCAN with spin–orbit coupling, by independent particles, with the shift that would give HSE06's gap without the coupling, and without excitons, local fields or phonons", "program": "dft", "known_error": "In our tests it missed 15 measured gaps of compounds of Tl, Pb or Bi by 0.4 eV on average, mostly too low, and eight refractive indices were 4% too high."}, "notes": ["Each transition is smeared by 0.1 eV, which limits how well an onset is placed.", "The remaining notes are on the crystal's structure and ground state.", "The ground state's two gaps alone don't show whether spin–orbit coupling has inverted the bands.", "Without spin–orbit coupling, the gap in r²SCAN+rVV10 of a compound of Pb, Bi or Po can be far wider than the real one, as it is in PbTe and Bi₂Te₃.", "With spin–orbit coupling a gap in r²SCAN+rVV10 is usually too narrow, unless the bands are inverted, so it needn't be nearer the real one than the gap without."], "caution": "Some of these results are doubtful; see the notes after them.", "structure": {"cell": {"a": 4.577, "b": 16.435, "c": 11.883}, "sites": [["Cs", "4c", 0, 0.2509, 0.25], ["Bi", "4a", 0, 0, 0], ["Hg", "4c", 0, 0.5495, 0.25], ["Te", "4c", 0, 0.9383, 0.25], ["Te", "8f", 0, 0.3705, 0.5408]], "relaxed_in": "r²SCAN+rVV10", "starting_structure": "a calculated one, made by putting other elements into a structure from the Materials Project or the Crystallography Open Database and relaxing it with the learned potential PET-OMat"}, "values": {"refractive_index_at_long_wavelengths": 3.64, "electronic_permittivity": 13.3, "refractive_index_at_589_nm": 3.67, "refractive_index_at_589_nm_by_polarisation": {"along a": 4.35, "along b": 3.82, "along c": 3.2}, "birefringence_at_long_wavelengths": 1.053, "birefringence_at_589_nm": 1.153, "abbe_number": null, "onset_of_direct_absorption_at_1_per_μm_eV": 0.92, "onset_above_band_gap_eV": 0.37, "onset_of_direct_absorption_at_10_per_μm_eV": 1.31, "direct_absorption_at_589_nm_per_μm": 35, "efficiency_of_an_ideal_solar_cell_0.5_μm_thick_by_direct_absorption_percent": 13.8}, "ground_state": {"method": "r²SCAN+rVV10", "program": "dft", "energy_above_hull_meV_per_atom": 0, "magnetic_order": "none"}, "notes_on_the_results": {"notes": ["Every transition is moved up by 0.34 eV, which without the coupling would make the least direct gap 1.16 eV, as in HSE06. The coupling narrows r²SCAN's least direct gap by 0.47 eV, to 0.35 eV, which the shift makes 0.69 eV. It narrows r²SCAN's band gap by 0.52 eV, and the same change turns the 1.07 eV in HSE06 into 0.55 eV.", "The absorption at 589 nm is rough: near that height above the edge, a sum on this k-mesh without the coupling is up to 20% off the converged absorption. The absorption that is given below without the coupling is the converged one.", "Some polarisation reaches 1 per μm at 0.84 eV, and at 1.16 eV all of them do, a spread of 0.33 eV. By axis, it is first reached at 0.84 eV along a, 1.16 eV along b and 0.86 eV along c.", "Up to 8 eV, the mean ε₂, smoothed by 0.1 eV, has peaks of 12 at 2.2 eV and 13 at 3.9 eV.", "Light of 589 nm lies above the direct gap, so the index there is the real part of a complex one, which we haven't tested and which can change fast with the wavelength. The mean index doesn't rise from 656 nm to 486, where it is 3.84 and 3.29, so it has no Abbe number.", "Sunlight (AM1.5G) offers 64.8 mA/cm² above the band gap of 0.55 eV, of which a film 500 nm thick on a mirror, with no reflection at its front, absorbs 53.1 by direct transitions. With only the radiative loss of a perfect absorber with that gap, a film's efficiency would be 13.8%.", "Without the coupling, by the same functional and shift, absorption would reach 1 per μm at 1.40 eV, which is 0.33 eV above its band gap of 1.07 eV; the spread between polarisations would be 0.84 eV; at 589 nm the absorption would be 31 per μm and the index 3.82; a film's efficiency would be 23.6%.", "HSE06's own gap with the coupling is 0.44 eV, where this spectrum takes 0.55."]}, "run_times": {"this_property": ["r²SCAN single point, 2 runs (12 atoms): 23 s (24 k-points) and 26 s (96 k-points) on 4 vCPUs (Intel Xeon).", "r²SCAN single point with band energies, 6 runs (12 atoms, 81 k-points): from 13 s (bands at 7 k-points) to 33 s (bands at 82 k-points) on 4 vCPUs, summing to 2.3 min.", "HSE06 single point with band energies (12 atoms, 48 k-points, bands at 2 k-points): 35 s on 32 vCPUs (AMD EPYC).", "r²SCAN+SOC single point with band energies (12 atoms, 48 k-points, with a search for the band edges over many further k-points): 18 s on 16 vCPUs (Intel Xeon).", "r²SCAN+SOC ground state and band symmetries (12 atoms, 144 k-points): 2.9 min on 16 vCPUs (Intel Xeon).", "r²SCAN+SOC single point with independent-particle optics (12 atoms, 108 k-points, 864-point k-mesh for the optics, 336 bands): 16 min on 16 vCPUs (Intel Xeon).", "r²SCAN single point with independent-particle optics (12 atoms, 108 k-points, 864-point k-mesh for the optics, 168 bands): 1.7 min on 16 vCPUs (Intel Xeon).", "r²SCAN single point with independent-particle optics (12 atoms, 96 k-points, 168 bands, k·p interpolation between the k-points): 4.0 min on 4 vCPUs (Intel Xeon).", "Together these used 6.4 vCPU-hours."]}}